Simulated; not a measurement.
{"property": "migration barrier of a dopant or an impurity", "host": "SiC", "host_structure": "3C", "guest": "Mo", "defect": "interstitial Mo", "charge": 1, "unpaired_electrons": 1, "choice_of_charge": "A rough first look in r²SCAN tried the charges +4, +3, +2, +1 and 0. This one was taken as the lowest of those over part of the gap. It needn't be the stable one at a given Fermi level.", "definition": "The highest point of the lowest path that was found on which the guest can travel without end in at least one direction, counted from the defect's lowest form (a form is a relaxed local minimum), at a fixed charge and spin. As for diffusion in equilibrium, the path needn't pass through that form, though a guest that starts there has to get out of it first. The guest may take a host atom's site while that atom stays beside it (within 3.3 Å for the lowest form, unless the path has a lower one, and about 4.7 Å on the way, or 0.3 Å more in the larger cell). It leaves out the energy to form the defect, and any trapping at others.", "method": "Plane-wave PAW DFT in our DFT code, on the host's r²SCAN lattice, with the supercell fixed and all atoms free. Forms were relaxed from many starts and joined by climbing-image elastic bands, in r²SCAN at 420 eV, in 128 sites with one mean-value k-point. The search then went on from its low forms and hops in 250 sites with one mean-value k-point. In all it took 76 relaxations and 42 bands in r²SCAN. r²SCAN's barrier is from single points on the deciding structures, at 520 eV with 2×2×2 k-points. HSE06's adds to each of those the change from r²SCAN to HSE06 in the 128-site cell, where both relaxed the forms and the bands. HSE06 had no search of its own. The number of unpaired electrons was held, and a path on which it changes could be lower. A charged cell has a uniform background, and no correction, which would nearly cancel in a barrier. There is no zero-point, thermal, spin–orbit or added dispersion term.", "known_errors": "Against measured barriers of interstitials, r²SCAN missed 13 in covalent semiconductors, mostly silicon, by 0.11 eV on average (at worst 0.75 too low); 5 of H, Li and He in TiO₂, SnO₂ and In₂O₃ by 0.42 eV on average (at worst 1.15 too low); and 10 loosely measured ones, most in nitrides, by 0.43 eV on average (at worst 1.15 too low). HSE06 did about as well. None was of a halogen or in HfO₂, ZrO₂ or Al₂O₃, and a measured barrier can include trapping or be along a harder direction. The search can miss a lower form or path. A second one, with other random starts and twice the effort, moved 3 of 97 barriers by over 0.1 eV. VASP, on the same structures, came within 0.02 eV of 18 r²SCAN barriers of closed-shell defects in hosts with a gap, on average, and 0.11 at worst.", "migration_barrier_eV": {"r2SCAN": 1.72, "HSE06": 2.05}, "r2SCAN_barrier_is_for_travel": "in all three dimensions", "directions": {"about": "These are r²SCAN's as relaxed, and those by extent count from form A. Directions and planes are in the conventional cell, and stand for their equivalents, which together may span more dimensions than one path does. All but the lowest had a lighter search, and so are upper bounds.", "r2SCAN_barriers_by_extent_of_travel_eV": {"in all three dimensions": 1.72}}, "path": {"about": "Structures and energies here are r²SCAN's as relaxed, before the final single points, and energies count from form A. A letter stands for all of a form's copies by symmetry, and a hop may be taken either way. Up to five of the lowest forms are listed, with those on the path. Other atoms than those named may lie well off their sites.", "forms": {"A": {"r2SCAN_energy_eV": 0.0, "is": "Mo between the sites. Nearest to the guest are 4 Si at 2.15 to 2.18 Å and 6 C at 2.19 to 2.30 Å."}, "B": {"r2SCAN_energy_eV": 0.42, "is": "Mo between the sites. Nearest to the guest are 1 C at 1.81 Å and 3 C at 2.19 to 2.20 Å."}, "C": {"r2SCAN_energy_eV": 1.18, "is": "Mo on a site of Si, with a displaced Si atom 2.2 Å from it. Nearest to the guest are 2 C at 2.00 to 2.03 Å, 1 Si at 2.22 Å and 2 C at 2.23 to 2.24 Å."}, "D": {"r2SCAN_energy_eV": 1.34, "is": "Mo between the sites. Nearest to the guest are 1 C at 1.89 Å, 2 Si at 2.25 Å and 4 C at 2.29 to 2.30 Å."}, "E": {"r2SCAN_energy_eV": 3.44, "is": "Mo 0.8 Å from a site of Si, with a displaced Si atom 2.2 Å from it. Nearest to the guest are 1 C at 1.81 Å and 1 Si at 2.18 Å."}}, "hops": [{"hop": 1, "between": ["A", "C"], "largest_moves": "Si by 1.9 Å and Mo by 1.8 Å", "r2SCAN_energies_along_it_eV": [0.02, 0.35, 1.29, 1.72, 1.43, 1.2], "is_the_highest": true, "its_moments_or_occupations_change_on_the_way": true}], "a_sequence_of_hops_that_repeats": [1, 1], "at_the_highest_saddle": "Nearest to the guest are 3 C at 2.03 to 2.18 Å, 1 Si at 2.13 Å and 3 Si at 2.47 to 2.48 Å."}, "r2SCAN_as_relaxed_by_sites_in_the_supercell_eV": {"128": 1.82, "250": 1.72, "128, for the larger cell's form and saddle": 1.82}, "structures": {"about": "The cells are the host's r²SCAN ones. The atoms are those within 4.5 Å of the guest, in Å from it, as r²SCAN relaxed them. The saddle needn't lie beside the lowest form.", "space_group": "F-43m (216)", "conventional_cell_ang": [[4.356, 0.0, 0.0], [0.0, 4.356, 0.0], [0.0, 0.0, 4.356]], "supercell_ang": [[0.0, 10.891, 10.891], [10.891, 0.0, 10.891], [10.891, 10.891, 0.0]], "lowest_form": ["Mo 0.00 0.00 0.00", "Si -1.29 -1.23 1.21", "Si -1.29 1.21 -1.23", "Si 1.12 -1.31 -1.31", "Si 1.16 1.31 1.31", "C 2.19 0.01 0.01", "C -0.02 2.26 0.04", "C -0.02 0.04 2.26", "C -0.03 -0.04 -2.27", "C -0.03 -2.27 -0.04", "C -2.30 0.00 0.00", "Si 3.24 1.10 -1.10", "Si 3.24 -1.10 1.10", "Si 1.06 3.29 -1.09", "Si 1.06 -1.09 3.29", "Si 1.06 1.09 -3.29", "Si 1.06 -3.29 1.09", "Si -1.14 3.29 1.12", "Si -1.14 1.12 3.30", "Si -1.15 -1.12 -3.30", "Si -1.15 -3.30 -1.12", "Si -3.33 1.10 1.10", "Si -3.33 -1.11 -1.11", "C 2.13 2.18 -2.18", "C 2.13 -2.18 2.18", "C -2.23 2.18 2.18", "C -2.23 -2.19 -2.19", "C -2.28 2.25 -2.25", "C -2.28 -2.25 2.25", "C 2.24 -2.28 -2.28", "C 2.25 2.28 2.28"], "highest_saddle": ["Mo 0.00 0.00 0.00", "C 0.66 -1.81 -0.64", "C -1.81 0.66 -0.64", "Si -0.65 -0.67 1.92", "C 0.70 0.70 1.94", "Si 1.69 -0.64 -1.69", "Si -0.64 1.70 -1.69", "Si 1.69 1.69 0.66", "C 0.50 0.50 -2.67", "C 2.68 0.49 -0.46", "C 0.49 2.68 -0.46", "Si -2.77 1.60 0.61", "Si -2.78 -0.58 -1.59", "Si -0.58 -2.78 -1.59", "Si 1.60 -2.77 0.61", "C -1.90 -1.90 1.99", "Si -0.56 1.73 2.86", "Si 1.73 -0.56 2.86", "C -1.68 -1.68 -2.65", "C -1.67 2.69 1.71", "C 2.69 -1.67 1.71", "Si -0.59 -0.60 -3.75", "Si -0.59 3.79 0.62", "Si 3.79 -0.59 0.62", "Si -2.79 -2.79 0.63", "Si -2.92 -0.63 2.88", "Si -0.63 -2.93 2.88", "C 0.47 -1.65 3.83", "C -1.65 0.47 3.84", "C -3.84 -1.67 -0.46", "C -1.67 -3.84 -0.46", "C 2.75 -1.70 -2.71", "C -1.70 2.75 -2.71", "C 2.74 2.74 1.74", "C -3.86 0.49 1.71", "C 0.49 -3.86 1.71", "Si 1.60 1.60 -3.75", "Si 3.78 1.60 -1.57", "Si 1.60 3.78 -1.57"]}, "warnings_in_any_run_including_those_set_aside": {"cutoff_below_recommended": "The cutoff of 420 eV is below the recommended 500 eV.", "changed_orbitals": "An atom's p, d or f electrons moved to other orbitals or atoms between two SCF runs.", "lost_moment": "An atom or the cell lost its initial magnetic moment.", "changed_spin": "The magnetic moment of an atom or the cell changed by 0.3 Bohr magnetons between two SCF runs.", "neb_electronic_states": "The barrier may be based on energies from two different electronic states.", "barrier_in_doubt": "The path is highest at an end point, so it has no barrier, to the accuracy of force_tolerance.", "neb_end_point": "The last end point is at least 0.037 eV higher than another geometry on the same side of the energy maximum, so the barrier from this end point is underestimated."}, "run_times": ["a first look at one charge, with several r²SCAN relaxations side by side, in our DFT code (129 atoms): 533 s on 16 vCPUs (AMD EPYC).", "a stretch of the search, which is many r²SCAN relaxations and elastic bands, in our DFT code, 4 runs (129 to 251 atoms): 1,000 to 6,482 s each on 16 vCPUs (AMD EPYC).", "r²SCAN single point, in our DFT code, 3 runs (129 atoms): 18 to 25 s each on 16 vCPUs (AMD EPYC).", "r²SCAN single point, at the higher cutoff and on the finer mesh, in our DFT code, 2 runs (251 atoms): 188 to 189 s each on 16 vCPUs (AMD EPYC).", "relaxations in r²SCAN and then in HSE06, in our DFT code (129 atoms): 231 s on 16 vCPUs (AMD EPYC).", "elastic bands in r²SCAN and then in HSE06, with their ends' relaxations, in our DFT code (129 atoms): 1,526 s on 16 vCPUs (AMD EPYC).", "HSE06 single point, in our DFT code (129 atoms): 115 s on 16 vCPUs (AMD EPYC)."]}